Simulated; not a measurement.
{"formula": "Cs2GeH4", "space_group": "P2_1/m", "property": "relaxed structure and formation energy", "method": {"name": "r²SCAN+rVV10", "program": "dft"}, "notes": ["A learned potential took the relaxation's first steps, and DFT finished it. No distortion of lower symmetry was looked for, except any that an order of spins or orbitals brings, so the crystal may be unstable against one.", "The hull is built from a list of measured and predicted phases of these elements, in the same method. Most of those were relaxed by a learned potential and then loosely by DFT, which in a few left the potential's cell as it was.", "The formation energy leaves out zero-point energy, which matters with so much hydrogen.", "A label such as Cs1 counts that element's sites, in the structure's order.", "The formation energy is relative to bcc Cs, diamond Ge and H₂ molecules.", "Our list of phases has no other structure of this formula, so none was compared.", "The gap in r²SCAN+rVV10 is typically 20 to 30% too narrow, by our tests."], "values": {"formation_energy_eV_per_atom": -0.171, "energy_above_hull_meV_per_atom": 74, "cohesive_energy_eV_per_atom": 2.31, "band_gap_eV": 2.29, "gap_is_direct": false, "least_direct_gap_eV": 2.31, "density_g_per_cm3": 2.9, "volume_Å3_per_atom": 27.98, "magnetic_order": "none", "dimensions_of_bonding": 3, "is_polar": false, "nearest_neighbours_Å": {"Ge–H": 1.59, "Cs–H": 2.81}, "neighbours": {"Cs1": "8 H at 2.81 to 3.15 Å", "Cs2": "3 H (1 at 2.90 and 2 at 2.99 Å) [CsH₃, with angles of 78 and 112°]", "Ge": "3 H (2 at 1.59 and 1 at 1.61 Å) [GeH₃ trigonal pyramid]", "H1": "4 Cs (1 at 2.81, 1 at 2.90 and 2 at 2.99 Å)", "H2": "1 Ge at 1.61 Å and 3 Cs (2 at 3.11 and 1 at 3.15 Å)", "H3": "1 Ge at 1.59 Å and 2 Cs at 3.11 and 3.13 Å"}, "shortest_distances_of_other_pairs_Å": {"Cs–Ge": 3.86}, "lowest_mixture_of_other_formulas": [{"formula": "CsGeH3", "space_group": "Pnma", "share_of_atoms": 0.714, "formation_energy_eV_per_atom": -0.223, "structure_is_by_analogy": true}, {"formula": "CsH", "space_group": "Pm-3m", "share_of_atoms": 0.286, "formation_energy_eV_per_atom": -0.3, "structure_is_from": "the Materials Project"}], "energy_above_that_mixture_meV_per_atom": 74}, "structure": {"cell": {"a": 7.68, "b": 4.976, "c": 10.698, "beta": 106.63}, "sites": [["Cs", "2e", 0.2006, 0.25, 0.4021], ["Cs", "2e", 0.7399, 0.25, 0.9562], ["Ge", "2e", 0.656, 0.25, 0.2949], ["H", "2e", 0.1084, 0.25, 0.1283], ["H", "2e", 0.6215, 0.25, 0.4364], ["H", "4f", 0.1951, 0.5197, 0.6631]], "relaxed_in": "r²SCAN+rVV10", "before_relaxation": {"source": "a calculated one from the Alexandria database", "space_group": "P2_1/m", "cell": {"a": 7.863, "b": 5.129, "c": 10.773, "beta": 107.2}, "sites": [["Cs", "2e", 0.2014, 0.25, 0.4025], ["Cs", "2e", 0.7503, 0.25, 0.959], ["Ge", "2e", 0.6622, 0.25, 0.2949], ["H", "2e", 0.118, 0.25, 0.1274], ["H", "2e", 0.6179, 0.25, 0.4335], ["H", "4f", 0.1903, 0.5249, 0.6553]]}}, "notes_on_the_results": {"notes": ["The CsH in the mixture lies 7 meV per atom below a measured form, which is in space group Fm-3m (COD 9008622).", "No moments survive from a start with parallel spins.", "The band gap is indirect, from a point near k = (0.5, 0.33, −0.5) to a point near k = (0, 0.45, 0). The least direct gap lies at a point near k = (0, 0.45, 0). Here k is in the reciprocal axes of the conventional cell."], "on_the_method": {"known_error": "On compounds with a large volume per atom in our tests, it missed measured formation enthalpies by 0.06 eV per atom and volumes by 1.7% on average. Its competing phases and elements may have used any of our builds. Put on one zero, their energies agreed within 0.13 meV per atom in nine of ten, but about one magnetic run in fifty ended in another state."}}, "run_times": {"relaxation_and_ground_state": ["The learned potential PET-MAD, first guess at the structure, which DFT may not use (14 atoms): 11 s on 4 vCPUs (AMD EPYC).", "r²SCAN+rVV10 single point (14 atoms, 24 k-points, spin-polarised): 17 s on 4 vCPUs (Intel Xeon).", "r²SCAN+rVV10 single point (14 atoms, 96 k-points): 6 s on 16 vCPUs (Intel Xeon).", "r²SCAN+rVV10 relaxation (14 atoms, 24 k-points, 9 steps): 8 s on 16 vCPUs (AMD EPYC).", "r²SCAN+rVV10 single point with band energies, 2 runs (14 atoms, 24 k-points): 7 s (bands at 81 k-points) and 7 s (bands at 26 k-points) on 16 vCPUs (Intel Xeon).", "r²SCAN+rVV10 single point with band energies (14 atoms, 24 k-points, bands at 10 k-points): 18 s on 4 vCPUs (Intel Xeon).", "Together these used 11 vCPU-minutes."]}}